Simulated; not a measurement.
{"formula": "Mg3Ni3MnO8", "space_group": "R-3m", "property": "relaxed structure and formation energy", "method": {"name": "r²SCAN+U (U = 2.4 eV on Ni and 1.7 eV on Mn)", "program": "dft", "known_error": "On oxides and halides with a U in our tests, it missed measured formation enthalpies by 0.03 eV per atom and volumes by 1% on average. Its competing phases and elements may have used any of our builds. Put on one zero, their energies agreed within 0.13 meV per atom in nine of ten, but about one magnetic run in fifty ended in another state."}, "notes": ["A learned potential took the relaxation's first steps, and DFT finished it. No distortion of lower symmetry was looked for, except any that an order of spins or orbitals brings, so the crystal may be unstable against one.", "The hull is built from a list of measured and predicted phases of these elements, in the same method. Most of those were relaxed by a learned potential and then loosely by DFT, which in a few left the potential's cell as it was.", "The energies of the metals with a U, and of O₂, F₂ and Cl₂, each have a shift that is fitted to measured formation enthalpies.", "A label such as O1 counts that element's sites, in the structure's order.", "The formation energy is relative to hcp Mg, Ni's fitted energy, Mn's fitted energy and O₂'s fitted energy.", "Our list of phases has no other structure of this formula, so none was compared.", "The relaxed crystal is itself among the listed phases, one from the Materials Project.", "In our tests on oxides, the gap in r²SCAN with a U missed measured ones by 0.5 eV on average, and was about as often too wide as too narrow.", "r²SCAN+U can choose the wrong magnetic order, or give one to a crystal that really has none."], "caution": "Some of these results are doubtful; see the notes after them.", "values": {"formation_energy_eV_per_atom": -2.112, "energy_above_hull_meV_per_atom": 7, "band_gap_eV": 2.33, "gap_is_direct": false, "least_direct_gap_eV": 2.77, "density_g_per_cm3": 4.92, "volume_Å3_per_atom": 9.71, "magnetic_order": "ferrimagnetic", "kind_of_order_is_decided_in_this_method": true, "net_moment_μB_per_formula_unit": 3.0, "dimensions_of_bonding": 3, "is_polar": false, "nearest_neighbours_Å": {"Mn–O": 1.91, "Mg–O": 2.08, "Ni–O": 2.1}, "neighbours": {"Mg": "6 O (2 at 2.08 and 4 at 2.10 Å) [MgO₆ octahedron, angles 80 to 100°]", "Ni": "6 O at 2.10 Å [NiO₆ octahedron, angles 81 to 99°]", "Mn": "6 O at 1.91 Å [MnO₆ octahedron]", "O1": "3 Mg at 2.08 Å and 3 Ni at 2.10 Å", "O2": "1 Mn at 1.91 Å, 2 Mg at 2.10 Å and 2 Ni at 2.10 Å"}, "shortest_distances_of_other_pairs_Å": {"Mg–Ni": 2.94, "Ni–Mn": 2.94, "Mg–Mg": 2.96, "Mg–Mn": 2.96, "Ni–Ni": 2.96}, "lowest_mixture_of_other_formulas": [{"formula": "MgNi3O4", "space_group": "Pm-3m", "share_of_atoms": 0.533, "formation_energy_eV_per_atom": -1.7, "structure_is_from": "our own calculations"}, {"formula": "Mg2MnO4", "space_group": "P4_122", "share_of_atoms": 0.467, "formation_energy_eV_per_atom": -2.598, "structure_is_by_analogy": true}], "energy_above_that_mixture_meV_per_atom": 7}, "structure": {"cell": {"a": 5.929, "c": 14.354}, "sites": [["Mg", "9d", 0.5, 0, 0.5], ["Ni", "9e", 0.5, 0, 0], ["Mn", "3b", 0, 0, 0.5], ["O", "6c", 0, 0, 0.2487], ["O", "18h", 0.1525, 0.8475, 0.576]], "relaxed_in": "r²SCAN+U (U = 2.4 eV on Ni and 1.7 eV on Mn)", "before_relaxation": {"source": "a calculated one from the Materials Project", "space_group": "R-3m", "cell": {"a": 5.995, "c": 14.513}, "sites": [["Mg", "9d", 0.5, 0, 0.5], ["Ni", "9e", 0.5, 0, 0], ["Mn", "3b", 0, 0, 0.5], ["O", "6c", 0, 0, 0.2489], ["O", "18h", 0.1533, 0.8467, 0.5762]]}}, "notes_on_the_results": {"notes": ["Through its 6 O, Mg shares edges with 4 Mg, 4 Ni and 2 Mn, and corners with 6 Ni. Through its 6 O, Ni shares edges with 4 Mg, 4 Ni and 2 Mn, and corners with 6 Mg. Through its 6 O, Mn shares edges with 6 Mg and 6 Ni.", "In rougher runs, whose k-points may differ, another magnetic order lies only 1.6 meV per Ni or Mn atom above the one that is given, and has a gap in r²SCAN+U that is about 0.3 eV wider.", "Occupations of the d shells' natural orbitals, out of 1 for each spin, with U = 1.7 eV on Mn and 2.4 eV on Ni: Ni, majority 1.00 × 5 and minority 1.00 × 2, 0.99, 0.15 × 2; Mn, majority 1.00 × 3, 0.50 × 2 and minority 0.33 × 2, 0.12 × 3.", "The band gap runs from the top of the valence bands at Γ in the majority spin to the bottom of the conduction bands at the zone-boundary point k = (0, 0.5, 1) in the other. The least direct gap within one spin lies at the zone-boundary point k = (0, 0.5, 1). Here k is in the reciprocal axes of the conventional cell."]}, "run_times": {"relaxation_and_ground_state": ["The learned potential PET-OMat, first guess at the structure, which DFT may not use (15 atoms): 10 s on 4 vCPUs (Intel Xeon).", "r²SCAN+U single point, 11 runs (spin-polarised): from 9 s (15 atoms, 4×4×4 k-mesh) to 81 s (30 atoms, 200 k-points) on 4 vCPUs, summing to 4.0 min.", "r²SCAN+U single point, 4 runs (spin-polarised): from 6 s (15 atoms, 7×7×7 k-mesh) to 27 s (30 atoms, 32 k-points, light settings) on 16 vCPUs, summing to 53 s.", "r²SCAN+U relaxation, 3 runs (spin-polarised): from 10 s (15 atoms, 4×4×4 k-mesh, 5 steps) to 38 s (30 atoms, 200 k-points, 4 steps) on 16 vCPUs (AMD EPYC), summing to 63 s.", "r²SCAN+U single point (15 atoms, 50 k-points, light settings): 12 s on 4 vCPUs (AMD EPYC).", "r²SCAN+U single point with band energies, 3 runs (15 atoms, 400 k-points, spin-polarised): from 26 s (bands at 60 k-points) to 42 s (bands at 30 k-points) on 4 vCPUs (Intel Xeon), summing to 99 s.", "Together these used 55 vCPU-minutes."]}}